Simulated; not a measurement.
{"formula": "Cu2ZnSnSeS3", "space_group": "P1", "property": "effective masses", "method": {"name": "r²SCAN without spin–orbit coupling or phonons, as the bare bands' conductivity masses, averaged over each edge's carriers at 300 K", "program": "The DFT code and BoltzTraP2 26.3.1"}, "notes": ["A carrier's mass is the harmonic mean over directions.", "The distance to the next band is the least at one k-point, among the states within 0.1 eV of the edge.", "A density-of-states mass gives the effective density of states at 300 K, and can lie under the conductivity mass where a band isn't parabolic.", "The remaining notes are on the crystal's structure and ground state.", "r²SCAN puts Cu's and Ag's filled d levels too high, so such a compound's gap is typically 0.6 to 1.1 eV too narrow, and can close."], "caution": "Some of these results are doubtful; see the notes after them.", "structure": {"cell": {"a": 5.484, "b": 5.479, "c": 6.722, "alpha": 114.16, "beta": 114.22, "gamma": 89.84}, "sites": [["Cu", "1a", 0, 0, 0], ["Cu", "1a", 0.2061, 0.736, 0.4715], ["Zn", "1a", 0.4732, 0.5179, 0.9916], ["Sn", "1a", 0.7311, 0.2601, 0.4845], ["Se", "1a", 0.5979, 0.1151, 0.7468], ["S", "1a", 0.1143, 0.6496, 0.7428], ["S", "1a", 0.3364, 0.3847, 0.2277], ["S", "1a", 0.8604, 0.8702, 0.2272]], "relaxed_in": "r²SCAN", "starting_structure": "a calculated one from the Materials Project"}, "values": {"electron_mass_mₑ": 0.12, "electron_masses_by_direction_mₑ": {"at 28° from the normal to the ac plane": 0.11, "at 26° from c": 0.12, "at 5° from the normal to the bc plane": 0.13}, "electron_density_of_states_mass_mₑ": 0.11, "effective_density_of_conduction_states_at_300_K_per_cm3": 8.6e+17, "conduction_bottom_at": "Γ", "distance_to_the_next_conduction_band_eV": 1.6, "hole_mass_mₑ": 0.73, "hole_masses_by_direction_mₑ": {"at 44° from the normal to the ab plane": 0.41, "at 21° from b": 0.97, "at 14° from the normal to the bc plane": 1.6}, "hole_density_of_states_mass_mₑ": 1.0, "effective_density_of_valence_states_at_300_K_per_cm3": 2.5e+19, "valence_top_at": "Γ", "distance_to_the_next_valence_band_eV": 0.02}, "ground_state": {"method": "r²SCAN", "program": "dft", "energy_above_hull_meV_per_atom": 13, "magnetic_order": "none"}, "notes_on_the_results": {"notes": ["The gap of these bands, 0.37 eV, is well under HSE06's with spin–orbit coupling, 1.15, so a light band's mass is probably too light."], "on_the_method": {"known_error": "These bands' gap is far from HSE06's, which our tests don't cover, and a light band's mass can then be off by a factor of two or more."}}, "run_times": {"this_property": ["r²SCAN single point with band energies, 5 runs (8 atoms, 150 k-points): from 14 s (bands at 170 k-points) to 23 s (bands at 303 k-points) on 16 vCPUs (AMD EPYC), summing to 82 s.", "BoltzTraP2, band interpolation and Boltzmann transport (8 atoms, 4 bands, 708 irreducible k-points): 15 s on 4 vCPUs (Intel Xeon).", "Together these used 23 vCPU-minutes."]}}